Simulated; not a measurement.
{"formula": "Cs3ZrOF5", "space_group": "I4mm", "property": "Bader charges", "method": {"name": "r²SCAN, with Bader's analysis of the density", "program": "our DFT code", "known_error": "In our tests on over 100 crystals, our DFT code's and VASP's mean charges of an element differed by 0.01 e in the median, and by about 0.3 e at most, in perchlorates, where our DFT code's match a calculation with all the electrons."}, "notes": ["A Bader charge is not an oxidation state: in a salt it's usually smaller, and in an alloy it also counts how the atoms share the space.", "Our own script averages the atoms' charges, and gives any maximum of the density on a bond between two like atoms of a non-metal or metalloid to those atoms.", "The remaining notes are on the crystal's structure and ground state.", "The gap of a halide in r²SCAN is typically 25 to 35% too narrow, by our tests."], "structure": {"cell": {"a": 6.87, "c": 9.818}, "sites": [["Cs", "2a", 0, 0, 0], ["Cs", "4b", 0, 0.5, 0.2372], ["Zr", "2a", 0, 0, 0.4869], ["O", "2a", 0, 0, 0.2966], ["F", "2a", 0, 0, 0.7115], ["F", "8c", 0.2108, 0.2108, 0.5149]], "relaxed_in": "r²SCAN", "starting_structure": "a calculated one from the Alexandria database"}, "values": {"mean_charges_e": {"Cs": 0.91, "Zr": 2.72, "O": -1.31, "F": -0.83}, "mean_basin_volumes_Å3": {"Cs": 37.3, "Zr": 10.2, "O": 21.3, "F": 17.6}}, "ground_state": {"method": "r²SCAN", "program": "our DFT code", "energy_above_hull_meV_per_atom": 36, "magnetic_order": "none"}, "run_times": {"this_property": ["Our DFT code, r²SCAN single point with Bader charges (10 atoms, 200 k-points): 22 s on 4 vCPUs (Intel Xeon)."]}}